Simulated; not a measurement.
{"formula": "YbAu4", "space_group": "I4/m", "property": "Mössbauer parameters", "of": {"nucleus": "197Au"}, "method": {"name": "r²SCAN", "program": "dft", "known_error": "Those of linear gold(I) were 11 to 38% too small, and those of square-planar gold(III) up to 1.9 mm/s off, most of all where the measured one is near zero. These runs use the DFT code's usual PAW data, as the ground state did."}, "notes": ["The hyperfine field rests on the calculated magnetic order, leaves out its orbital and dipolar parts, which can be as large, and isn't given as a value. It has hardly been tested at this nucleus, and may be several times off.", "Spin–orbit coupling is left out, which can move the gradients at and beside Yb and Au. In our tests it moved some heavy elements' by next to nothing, and Bi's in Bi₂Se₃ by over half.", "The gradients are those of the magnetic state, whose order, uneven filling of the orbitals or slight distortion can give a site a gradient or an asymmetry that the structure's symmetry forbids.", "The remaining notes are on the crystal's structure and ground state.", "r²SCAN binds trivalent Yb too weakly, by about 0.6 eV for each Yb atom beyond its usual error, and divalent YbCl₂ by 0.4, in our tests against measurement. It also puts Yb's filled 4f levels too high, which narrows the gap of a compound of divalent Yb or closes it."], "caution": "The crystal's structure or ground state is in some doubt; see the notes after the results.", "structure": {"cell": {"a": 6.684, "c": 4.267}, "sites": [["Yb", "2a", 0, 0, 0], ["Au", "8h", 0.1981, 0.4064, 0]], "relaxed_in": "r²SCAN", "starting_structure": "a measured one from the Crystallography Open Database"}, "values": {"sites": {"Au": {"isomer_shift_mm_per_s": null, "quadrupole_splitting_mm_per_s": -0.82, "Vzz_1e21_V_per_m2": -7.49, "asymmetry": 0.47, "Vzz_axis": "at right angles to c", "contact_hyperfine_field_T": null}}}, "ground_state": {"method": "r²SCAN", "program": "dft", "energy_above_hull_meV_per_atom": 1, "magnetic_order": "antiferromagnetic"}, "notes_on_the_results": {"notes": ["The parameters are for atoms at rest. Velocities are for the γ ray of 77.3 keV. The splitting has the sign of eQVzz, for the ground level's tabulated quadrupole moment Q of +547 mb (Stone, IAEA, INDC(NDS)-0833, 2021).", "At Au the isomer shift comes out as +2.06 mm/s.", "At Au the calculation gives a contact hyperfine field of size 0.0 to 2.0 T.", "By Löwdin's projections in the DFT code, Au's d orbitals hold 9.71 electrons, and dxy + dx²−y² − (dxz + dyz)/2 − dz² is −0.01, with z along the axis of Vzz. These counts move charge from anions to cations, so they compare only between sites with like neighbours, and to about 0.03 electron. A positive imbalance makes Vzz more positive, but uneven p orbitals, which aren't counted, often outweigh it.", "The isomer shift is against a source in Pt, from the density at the nucleus by a straight line that is fitted to the measured shifts of 12 sites. It misses those by nearly a fifth of their range, so the shift isn't given as a value.", "The remaining notes are on the crystal's structure and ground state.", "Its volume ends 5% larger than in the measured structure from which it began, which is beyond the usual error.", "DFT often gives a metal weak moments that the real one lacks, so this one's may not be real.", "Spin–orbit coupling takes the ground state's largest spin moment from 0.34 to 0.21 μB."]}, "run_times": {"this_property": ["r²SCAN single point with electric field gradients (10 atoms, 2,160 k-points, spin-polarised): 18 min on 60 vCPUs (Intel Xeon).", "r²SCAN single point with electric field gradients on a coarser k-mesh as a check (10 atoms, 1,056 k-points, spin-polarised): 13 min on 16 vCPUs (Intel Xeon).", "r²SCAN single point, with its SCF unconverged (10 atoms, 720 k-points, spin-polarised): 7.8 min on 16 vCPUs (AMD EPYC).", "r²SCAN single point (10 atoms, 720 k-points, spin-polarised): 2.3 h on 32 vCPUs (Intel Xeon).", "Together these used 97 vCPU-hours."]}}